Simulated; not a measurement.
{"formula": "HfZrCSb", "space_group": "P6_3mc", "property": "orbital make-up of the electronic states", "method": {"name": "r²SCAN, with Löwdin's projections of the states", "program": "our DFT code", "known_error": "In our tests on 61 crystals, our DFT code and VASP agreed within 0.05 eV on a centre and 1 point on a share nine times in ten, but another choice of orbitals often changes a share by 10 to 60% of itself, and typically moves a centre by 0.1 eV, or by 0.3 for an early metal's d and 0.7 for a metal's p."}, "notes": ["Our DFT code projects the states on free atoms' orbitals, made orthogonal by Löwdin's method, and our own script averages over energy, so counts and shares are approximate.", "A shell's centre is the mean energy of the middle 80% of its filled states, over all its element's atoms, and its marks are the means around their 10% and 90% points. Its count includes its share of the bonds, so a formally empty shell has one too.", "Energies are from the Fermi level, and states are counted down to −17 eV. A shell may have gaps between its marks, so its centre is a mean and needn't be a level. Weight in a distant band can pull a mark far out, and the centre too.", "Densities of states are of both spins, and are converged to about 5%, except beside narrow peaks and in dips. Those at the Fermi level are averaged over about 0.1 eV, so beside a steep edge they take in its tail.", "The rest of the states lies in shells that aren't named, such as most elements' outer s, or in no orbital, as between the atoms. Most metals' empty p shells aren't projected on, so their neighbours' counts and shares take in part of that weight.", "These states are calculated without spin–orbit coupling, which would split Hf 5d and Sb 5p."], "structure": {"cell": {"a": 3.438, "c": 13.824}, "sites": [["Hf", "2b", "1/3", "2/3", 0], ["Zr", "2b", "1/3", "2/3", 0.3253], ["C", "2a", 0, 0, 0.4161], ["Sb", "2b", "1/3", "2/3", 0.6614]], "relaxed_in": "r²SCAN", "starting_structure": "a calculated one from the Open Quantum Materials Database"}, "values": {"filled_shells": {"Hf 5d": {"electrons_per_atom": 3.0, "centre_eV": null, "lower_mark_eV": null, "upper_mark_eV": -0.5}, "Zr 4d": {"electrons_per_atom": 3.0, "centre_eV": -2.88, "lower_mark_eV": null, "upper_mark_eV": -0.5}, "C 2p": {"electrons_per_atom": 3.3, "centre_eV": -3.54, "lower_mark_eV": -5.1, "upper_mark_eV": -2.7}, "Sb 5s": {"electrons_per_atom": 1.6, "centre_eV": -9.94, "lower_mark_eV": -11.7, "upper_mark_eV": -6.1}, "Sb 5p": {"electrons_per_atom": 3.5, "centre_eV": -3.44, "lower_mark_eV": -6.3, "upper_mark_eV": -0.8}}, "states_at_the_fermi_level_per_eV_per_atom": 0.46, "mean_states_per_eV_per_atom_in_ranges_from_the_fermi_level": {"−1.5 to 0 eV": 0.36, "−0.3 to 0 eV": 0.53, "0 to 0.3 eV": 0.42, "0 to 1.5 eV": 0.41}, "shares_at_the_fermi_level_percent": {"Zr 4d": 32, "Sb 5p": 31, "Hf 5d": 26, "C 2p": 5, "Sb 5s": 1, "the rest": 4}, "states_at_the_fermi_level_per_eV_per_atom_of_its_element": {"Hf 5d": 0.49, "Zr 4d": 0.6, "C 2p": 0.095, "Sb 5s": 0.024, "Sb 5p": 0.57}}, "ground_state": {"method": "r²SCAN", "program": "our DFT code", "energy_above_hull_meV_per_atom": 81, "magnetic_order": "none"}, "notes_on_the_results": {"notes": ["Part of Hf 5d lies far down, among the s bands, which pull its lower mark down to −9.1 eV, and can pull its centre too, which comes out at −3.31 eV, so neither is given as a value.", "Part of Zr 4d lies far down, among the s bands, which pull its lower mark down to −8.0 eV, so that isn't given as a value.", "Within 1.5 eV of the Fermi level the density of states, per eV and atom and averaged over about 0.1 eV, is highest (0.57) at +1.30 eV. Within 1.5 eV of the Fermi level it is lowest (0.22) at −1.25 eV."]}, "run_times": {"this_property": ["Our DFT code, r²SCAN single point with density of states (8 atoms, 432 k-points, 2,420-point k-mesh for the density of states): 67 s on 4 vCPUs (Intel Xeon)."]}}